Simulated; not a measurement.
{"formula": "VPt3", "space_group": "Pm-3m", "property": "magnetic moments under pressure", "method": {"name": "r²SCAN, from cells of slightly less and more volume with the shape and atoms relaxed, at 0 K", "program": "dft", "known_error": "In our tests of r²SCAN on three strongly magnetic metals, the net moment's fall with pressure was within 12% of the measured one in two of them, but three times too small in YFe₂, and in 29 crystals whose d ln m/d ln V was 1 or more, another meta-GGA found no magnetic order in half, and typically differed by a factor of two in the rest."}, "notes": ["The values leave out spin–orbit coupling.", "The remaining notes are on the crystal's structure and ground state.", "r²SCAN can give a metal moments that are too large, or that the real one lacks, and can choose the wrong order."], "values": {"log_moment_slope_with_log_volume": 1.05, "hydrostatic_bulk_modulus_GPa": 249}, "structure": {"cell": {"a": 3.899}, "sites": [["V", "1a", 0, 0, 0], ["Pt", "3c", 0, 0.5, 0.5]], "relaxed_in": "r²SCAN", "starting_structure": "a measured one from the Crystallography Open Database"}, "ground_state": {"method": "r²SCAN", "program": "dft", "energy_above_hull_meV_per_atom": 0, "magnetic_order": "ferromagnetic"}, "notes_on_the_results": {"notes": ["With 2% less and more volume (steps of 0.02 in ln V), and the shape and atoms relaxed, in the same magnetic order, the pressure changes by +5.25 and −4.72 GPa, which is a bulk modulus of 249 GPa.", "The integral of the spin density's size, which is 0.57 μB per atom, changes by −1.97% when squeezed and by +2.23% when stretched, so d ln m/d ln V is 1.05. The net moment changes by −0.006 and +0.009 μB per formula unit."]}, "run_times": {"this_property": ["r²SCAN relaxation in a fixed cell, 3 runs (4 atoms, 3,456 k-points, spin-polarised, 1 step): 10 to 15 s each on 16 vCPUs, summing to 36 s."]}}